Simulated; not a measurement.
{"formula": "LaHBrCl", "space_group": "R3m", "property": "spin–orbit splittings at the band edges", "method": {"name": "r²SCAN with spin–orbit coupling", "program": "dft", "known_error": "In our tests on 11 semiconductors with no atom heavier than tellurium, r²SCAN's split-off energies were typically 5% under the measured ones (in Carrier and Wei, arXiv:cond-mat/0403409), while its gaps are usually too narrow, and its spin splittings have had only one test against measurement (Sakano et al., arXiv:1205.3005)."}, "notes": ["The bands, and so the gap, were made self-consistent with spin–orbit coupling, with no atom moved.", "Coordinates of k are in the reciprocal axes of the conventional cell.", "The remaining notes are on the crystal's structure and ground state.", "The gap of a halide in r²SCAN+rVV10 is typically 25 to 35% too narrow, by our tests."], "values": {"r²SCAN_gap_without_the_coupling_eV": 4.44, "r²SCAN_gap_with_the_coupling_eV": 4.35, "valence_top_at": "near k = (0, 0.17, 0.33)", "conduction_bottom_at": "near k = (0.32, 0.36, 0.44)", "valence_spin_splitting_meV": 130, "conduction_spin_splitting_meV": 14}, "structure": {"cell": {"a": 4.068, "c": 20.093}, "sites": [["La", "3a", 0, 0, 0], ["H", "3a", 0, 0, 0.3344], ["Br", "3a", 0, 0, 0.7649], ["Cl", "3a", 0, 0, 0.5798]], "relaxed_in": "r²SCAN+rVV10", "starting_structure": "a calculated one from the Alexandria database"}, "ground_state": {"method": "r²SCAN+rVV10", "program": "dft", "energy_above_hull_meV_per_atom": 0, "magnetic_order": "none"}, "notes_on_the_results": {"notes": ["Without the coupling, neither edge is a threefold level that lies clear of the other bands, so no split-off energy is given.", "Spins at the valence edge: the band's two branches lie 133 meV apart. The edge is a valley away from the k-points at which time reversal makes them meet, so it has no linear coefficient. Of such points the band comes nearest to the edge at the zone-boundary point k = (0, 0, 1.5), 79 meV lower, near which its branches part by 2αk, with α of 0.45 eV Å across [0 0 1] and next to nothing along it.", "Spins at the conduction edge: the band's two branches lie 14 meV apart, with their spins along [0 1 3]. The edge is a valley away from the k-points at which time reversal makes them meet, so it has no linear coefficient. Of such points the band comes nearest to the edge at the zone-boundary point k = (0, 0, 1.5), 28 meV higher, near which its branches part by 2αk, with α of 0.06 eV Å across [0 0 1] and next to nothing along it."]}, "run_times": {"this_property": ["r²SCAN single point, 2 runs (4 atoms): 5 s (108 k-points) and 7 s (500 k-points) on 4 vCPUs (AMD EPYC).", "r²SCAN single point with band energies, 3 runs (4 atoms, 108 k-points): from 6 s (bands at 15 k-points) to 8 s (bands at 47 k-points) on 4 vCPUs (AMD EPYC), summing to 22 s.", "r²SCAN+SOC single point with band energies (4 atoms, 108 k-points, with a search for the band edges over many further k-points): 7 s on 16 vCPUs (AMD EPYC).", "Together these used 4.1 vCPU-minutes."]}}